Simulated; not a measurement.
{"formula": "Cu2GeS3", "space_group": "Cc", "property": "the elastic constants, and the bulk, shear and Young's moduli", "method": {"name": "small strains, starting from the crystal as relaxed in BEEF-vdW", "program": "VASP 6.6.1", "run_in": "BEEF-vdW", "as_run": ["VASP strained the relaxed crystal, in BEEF-vdW."], "in_general": "The cell is strained slightly along each independent direction, its atoms are relaxed, and the elastic constants are read from the stresses, in the ground state's own method and magnetic order. The moduli are Hill's means for a dense polycrystal at 0 K. They say how a perfect crystal gives at first, and nothing of when it yields or breaks. Our DFT code, VASP or ABINIT gives the forces and stresses, and our own scripts fit the constants to them. Outside our DFT code they also relax the atoms, and they correct VASP's stress for its cutoff."}, "notes": ["VASP strained the relaxed crystal, in BEEF-vdW."], "structure": {"cell": {"a": 6.543, "b": 11.423, "c": 6.58, "beta": 108.98}, "sites": [["Cu", "4a", 0, 0.0843, 0], ["Cu", "4a", 0.0095, 0.2512, 0.4996], ["Ge", "4a", 0.023, 0.4128, 0.0181], ["S", "4a", 0.3837, 0.082, 0.1335], ["S", "4a", 0.3859, 0.2464, 0.6268], ["S", "4a", 0.386, 0.4152, 0.1249]], "relaxed_in": "BEEF-vdW", "starting_structure": "a calculated one from the Materials Project"}, "values": {"bulk_modulus_in_GPa": 64, "shear_modulus_in_GPa": 31, "Young's_modulus_in_GPa": 80}, "notes_on_the_results": {"notes": ["Elastic constants in GPa (atoms relaxed under strains of about 1%, x along a and y in the plane of a and b): C₁₁ = 117, C₁₂ = 42.4, C₁₃ = 35.1, C₂₂ = 118, C₂₃ = 37.3, C₃₃ = 112, C₄₄ = 26.1, C₅₅ = 26.3, C₆₆ = 35.7, C₁₅ = 11.2, C₂₅ = −11.7, C₃₅ = 0.5, C₄₆ = −10.1.", "A polycrystal, by Hill's mean: bulk modulus 64.0 GPa, shear modulus 30.9 GPa, Young's modulus 79.7 GPa, Poisson's ratio 0.29."]}, "run_times": {"this_calculation": ["The learned potential PET-OMat, finite-difference Hessian to precondition DFT's relaxation, 9 runs (12 atoms): 9 to 13 s each on 4 vCPUs (AMD EPYC), summing to 96 s.", "VASP, BEEF-vdW relaxation in a fixed cell for the elastic constants, 9 runs (12 atoms, 9×9×9 k-mesh): from 14 min (3 steps) to 2.8 h (12 steps) on 16 vCPUs, summing to 9.1 h.", "VASP, BEEF-vdW single point for the elastic constants (12 atoms, 9×9×9 k-mesh): 8.5 min on 16 vCPUs (AMD EPYC).", "Together these used 148 vCPU-hours."]}}